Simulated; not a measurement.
{"subject": "A step of wet etching: the Si–O bond of SiF₃–OSi(OH)₃, attacked in water by water, helped by H₂SO₄, with 3 further water molecules", "context": "The cluster is a free molecule that stands for one site of SiO₂, with no lattice to hold it. The etchant is met in hot sulfuric acid. Clusters and etchants are crossed systematically, so this needn't be a workable etch, and one step's rate isn't a film's etch rate.", "cluster_smiles": "O[Si](O)(O)[O:2][Si:1](F)(F)F", "etchant_smiles": "[OH2:3].OS(O)(=O)=O", "numbered_atoms": "1 is the centre, 2 leaves it, and 3 or an atom like it attacks. Protons on N, O, S and halogens are free to move, so the names are of the starting forms.", "total_charge": 0, "method": {"search": "A learned potential (OrbMol-v2), with a correction for the solvent that we fitted to DFT, searched at random for the complexes, intermediates and saddles, with protons passing directly or by way of the other molecules. It kept only paths on which the named etchant breaks the named bond, though a water may bind the centre too, and which leave the cluster's other bonds whole. So an attack by another of the molecules, on another bond or on a capping group may be faster. Most of that search ran on a quicker network that we taught to copy the potential, which then refined the lowest. All structures are closed shells, so no path by way of radicals, or of the solid's own electrons and holes, was searched.", "structures_and_vibrations": "B3LYP-D4 in PySCF, in a C-PCM continuum of water with SMD's radii (but at least 2 Å for metals), then converged the lowest candidates, followed each saddle downhill to both its ends by relaxations in short steps, and gave the vibrations, by differences of its forces. Its basis is def2-SVP on H to F, and def2-TZVP on heavier atoms without the main groups' f functions, with diffuse functions on N, chalcogens and halogens. Every structure, vibration and energy here is from DFT or beyond. ", "energies": "Final energies are single points by PySCF, in the def2-TZVPD basis with density fitting, in SMD's continuum of water at 25 °C, with SMD18's radii for Br and I and at least 2 Å for each metal. Elements past Kr have def2's scalar-relativistic core potentials, and there is no other relativity, no spin–orbit coupling and no counterpoise correction. The second continuum is C-PCM, with 1.2 times the van der Waals radii (1.32 Å for H, and at least 2.4 Å for metals) and no surface tensions. The values in a vacuum are on the same structures. There most ions with two or more negative charges don't bind their last electrons, which only the basis holds in. CCSD(T) is a composite estimate of its basis limit in a vacuum, with ωB97M-V's solvation energy added: Hartree–Fock in quadruple zeta, MP2's correlation extrapolated from triple and quadruple zeta (both by PySCF), and Psi4's DLPNO-CCSD(T) less its local MP2 in triple zeta, with its normal cut-offs, but for a tight one on pairs and looser ones on triples. The bases are jun-cc-pV(n+d)Z for H, B to F and Al to Cl, cc-pwCVnZ for the d block, and aug-cc-pwCVnZ less its highest diffuse shell for the heavier p block, with core potentials from Cu on. The d block's outer cores and the heavier p block's d shells are correlated, and other cores are frozen. On 14 small reactions of ours, the local approximation was 0.014 eV (0.6% of their mean size) from canonical CCSD(T) on average, and at most 0.04 eV (3%), and bound every complex a little too weakly.", "charges_and_bond_orders": "Charges, Wiberg's bond orders (both in intrinsic atomic orbitals) and frontier levels are ωB97M-V's in SMD. Atoms are numbered by their lines in that point's own structure, and angles are in degrees.", "free_energies": "A free energy adds to each method's energy the zero-point and thermal terms of a rigid rotor and harmonic oscillator, with Grimme's free-rotor entropy for soft modes, at 1 mol/L. Each state is the lowest arrangement that was found for it, with no symmetry number or entropy of conformers, so values are for one bond. Changes of conformer and of hydrogen bonds, the moves of protons away from an intermediate's centre or within the reactants' and products' complexes, and a metal's uptake of water are all taken to be fast.", "barriers_and_rates": "The barrier is the largest rise in free energy along the path, from the separate reactants, their complex, or any intermediate that is reached before that rise's top. B3LYP-D4, with estimated thermal terms, judges which minima off the path are so reached. But where such a minimum seemed deep enough to raise the barrier, and its way in lay within about 30 kJ/mol of that top, ωB97M-V at 25 °C settles it for all methods. Every method's barrier is along the path that is lowest by ωB97M-V, which needn't be its own lowest. Rates are Eyring's, with no tunnelling or recrossing. The continuum is that of pure water at 25 °C at every temperature, which is a rough stand-in for a hot or concentrated bath, and its own entropy is counted in the energy. Bringing molecules together costs a gas's entropy here, so a barrier from the separate reactants probably grows too fast with temperature, by roughly 15 kJ/mol in 100 K, and these rates give no reliable activation energy."}, "known_errors": "These calculations missed their check against measurements, in every method. On 31 measured rates of molecules in water, ωB97M-V's barriers are 13 kJ/mol (17%) off on average, which is over a hundredfold in rate. It orders 49 of 53 clearly different pairs of molecules' rates rightly, but its differences are about as far off as the measured ones are large. Against 19 etch rates of Si, Ge and their compounds, each taken as one site's barrier, it's 27 kJ/mol (30%) off, and orders only 16 of 21 clear pairs rightly, so it doesn't predict selectivities. Its 22 activation energies are 30 kJ/mol (51%) too low on average. No molecule tested an oxidation, fluoride's attack on Si, or any bond of Si or Ge but Si–O, and nothing tested HfO₂, ZrO₂, a low-k film or any III–V compound but AlN. For Si–O bonds, ωB97M-V's barriers are 13 kJ/mol (19%) too high on average for four methylsiloxanes with H₃O⁺ and OH⁻, but 30 (30%) too low against six etch rates of silica. Water's own path also runs in such a bath, so a barrier above water's doesn't mean that this etchant slows the step. In our own tests, three new searches in place of the one, with an earlier and less thorough way of following them up, moved 102 barriers by 4 kJ/mol (6%) on average, 13 of them by over 10, and by at most 26. Converging and vibrating the structures again in a triple-zeta basis on every atom moved 21 smaller cases' barriers by 1.2 kJ/mol (1.4%) on average, and by at most 4. The forces leave out the grid's response. Adding it, on a finer grid, moved 34 structures' free energies by 0.3 kJ/mol on average (0.4% of a typical barrier), and by at most 3.", "separate_reactants": {"about": "The zero of every level is the cluster alone at 1 mol/L, and the etchant together with its waters at 1 mol/L, each in the continuum. That leaves out the coming together of HSO₄⁻ and H₃O⁺ from a dilute bath, whose free energy is +13 kJ/mol by ωB97M-V at 1 mol/L, from three waters round each.", "cluster": {"centre": "Si6", "centre's_charge": 2.16, "centre's_neighbours": [{"atoms": "Si6–O5", "group": "O(Si), which leaves", "length_ang": 1.58, "bond_order": 0.79, "charge": -1.03, "hydrogen_bonds_accepted": 0}, {"atoms": "Si6–F7", "group": "F", "length_ang": 1.584, "bond_order": 0.66, "charge": -0.57, "hydrogen_bonds_accepted": 0, "angle_from_the_leaving_atom": 112}, {"atoms": "Si6–F8", "group": "F", "length_ang": 1.582, "bond_order": 0.67, "charge": -0.57, "hydrogen_bonds_accepted": 0, "angle_from_the_leaving_atom": 111}, {"atoms": "Si6–F9", "group": "F", "length_ang": 1.584, "bond_order": 0.66, "charge": -0.57, "hydrogen_bonds_accepted": 0, "angle_from_the_leaving_atom": 112}], "highest_filled_eV": -11.769, "lowest_empty_eV": 0.443, "imaginary_modes_counted_as_real_per_cm": ["36i"]}, "etchant_with_its_waters": {"molecules": "HSO₄⁻ + H₃O⁺ + 3 H₂O", "highest_filled_eV": -10.392}}, "mechanism": "associative: the centre takes a new group, and the bond breaks afterwards", "lowest_path_found": [{"point": "the reactants' complex", "molecules": "Si₂H₃O₄F₃ + HSO₄⁻ + H₃O⁺ + 3 H₂O", "free_energy_at_25_C_kJ_per_mol": {"ωB97M-V": 14.4, "PBE0-D3(BJ)": 11.2, "r²SCAN-D4": 9.5, "LC-ωPBE-D3(BJ)": 15.4, "ωB97M-V in C-PCM": 14.3}, "energy_without_thermal_terms_by_ωB97M-V_kJ_per_mol": -50.5, "centre": "Si6", "centre's_charge": 2.14, "centre's_neighbours": [{"atoms": "Si6–O5", "group": "O(Si), which leaves", "length_ang": 1.573, "bond_order": 0.79, "charge": -1.02, "hydrogen_bonds_accepted": 0}, {"atoms": "Si6–F7", "group": "F", "length_ang": 1.584, "bond_order": 0.66, "charge": -0.56, "hydrogen_bonds_accepted": 0, "angle_from_the_leaving_atom": 114}, {"atoms": "Si6–F8", "group": "F", "length_ang": 1.583, "bond_order": 0.66, "charge": -0.56, "hydrogen_bonds_accepted": 0, "angle_from_the_leaving_atom": 115}, {"atoms": "Si6–F9", "group": "F", "length_ang": 1.592, "bond_order": 0.65, "charge": -0.57, "hydrogen_bonds_accepted": 0, "angle_from_the_leaving_atom": 109}]}, {"point": "held point 1", "what": "No lower saddle was found for this part, in which Si6–O17 forms. In its place this is the structure relaxed with Si6–O17 held apart, from which DFT falls to the bonded side when it's let go.", "force_left_on_that_bond_eV_per_ang": 0.05, "free_energy_at_25_C_kJ_per_mol": {"ωB97M-V": 25.6, "PBE0-D3(BJ)": 25.9, "r²SCAN-D4": 22.6, "LC-ωPBE-D3(BJ)": 25.8, "ωB97M-V in C-PCM": 31.8}, "energy_without_thermal_terms_by_ωB97M-V_kJ_per_mol": -35.7, "centre": "Si6", "centre's_charge": 2.14, "centre's_neighbours": [{"atoms": "Si6–O5", "group": "O(Si), which leaves", "length_ang": 1.573, "bond_order": 0.79, "charge": -1.02, "hydrogen_bonds_accepted": 0}, {"atoms": "Si6–F7", "group": "F", "length_ang": 1.582, "bond_order": 0.67, "charge": -0.56, "hydrogen_bonds_accepted": 0, "angle_from_the_leaving_atom": 112}, {"atoms": "Si6–F8", "group": "F", "length_ang": 1.587, "bond_order": 0.66, "charge": -0.57, "hydrogen_bonds_accepted": 0, "angle_from_the_leaving_atom": 111}, {"atoms": "Si6–F9", "group": "F", "length_ang": 1.582, "bond_order": 0.66, "charge": -0.56, "hydrogen_bonds_accepted": 0, "angle_from_the_leaving_atom": 113}, {"atoms": "Si6–O17", "group": "OH₂", "length_ang": 3.368, "bond_order": 0, "charge": -0.82, "hydrogen_bonds_accepted": 0, "angle_from_the_leaving_atom": 74}], "other_imaginary_modes_counted_as_real_per_cm": ["6i"]}, {"point": "intermediate 1", "what": "an adduct", "molecules": "Si₂H₅O₅F₃ + HSO₄⁻ + H₃O⁺ + 2 H₂O", "free_energy_at_25_C_kJ_per_mol": {"ωB97M-V": 24.3, "PBE0-D3(BJ)": 25.0, "r²SCAN-D4": 21.6, "LC-ωPBE-D3(BJ)": 22.8, "ωB97M-V in C-PCM": 29.5}, "energy_without_thermal_terms_by_ωB97M-V_kJ_per_mol": -50.1, "centre": "Si6", "centre's_charge": 2.06, "centre's_neighbours": [{"atoms": "Si6–O5", "group": "O(Si), which leaves", "length_ang": 1.618, "bond_order": 0.71, "charge": -1.02, "hydrogen_bonds_accepted": 0}, {"atoms": "Si6–F7", "group": "F", "length_ang": 1.617, "bond_order": 0.62, "charge": -0.59, "hydrogen_bonds_accepted": 0, "angle_from_the_leaving_atom": 117}, {"atoms": "Si6–F8", "group": "F", "length_ang": 1.653, "bond_order": 0.57, "charge": -0.62, "hydrogen_bonds_accepted": 0, "angle_from_the_leaving_atom": 97}, {"atoms": "Si6–F9", "group": "F", "length_ang": 1.617, "bond_order": 0.61, "charge": -0.59, "hydrogen_bonds_accepted": 0, "angle_from_the_leaving_atom": 119}, {"atoms": "Si6–O17", "group": "OH₂", "length_ang": 1.939, "bond_order": 0.37, "charge": -0.69, "hydrogen_bonds_accepted": 0, "angle_from_the_leaving_atom": 92}]}, {"point": "saddle 1", "what": "Between the two ends of its descents, H21 moves from O18 to O16 and H28 moves from O16 to O17.", "unstable_mode_per_cm": "88i", "that_mode_mostly_changes": ["O17–H28"], "free_energy_at_25_C_kJ_per_mol": {"ωB97M-V": 46.3, "PBE0-D3(BJ)": 51.4, "r²SCAN-D4": 44.7, "LC-ωPBE-D3(BJ)": 47.1, "ωB97M-V in C-PCM": 64.0}, "energy_without_thermal_terms_by_ωB97M-V_kJ_per_mol": -22.4, "centre": "Si6", "centre's_charge": 2.05, "centre's_neighbours": [{"atoms": "Si6–O5", "group": "O(Si), which leaves", "length_ang": 1.632, "bond_order": 0.7, "charge": -1.02, "hydrogen_bonds_accepted": 0}, {"atoms": "Si6–F7", "group": "F", "length_ang": 1.622, "bond_order": 0.62, "charge": -0.59, "hydrogen_bonds_accepted": 0, "angle_from_the_leaving_atom": 118}, {"atoms": "Si6–F8", "group": "F", "length_ang": 1.698, "bond_order": 0.49, "charge": -0.6, "hydrogen_bonds_accepted": 1, "angle_from_the_leaving_atom": 94}, {"atoms": "Si6–F9", "group": "F", "length_ang": 1.662, "bond_order": 0.55, "charge": -0.63, "hydrogen_bonds_accepted": 0, "angle_from_the_leaving_atom": 95}, {"atoms": "Si6–O18", "group": "OH₂", "length_ang": 1.754, "bond_order": 0.52, "charge": -0.69, "hydrogen_bonds_accepted": 0, "angle_from_the_leaving_atom": 119}], "other_changing_bonds": [{"atoms": "O16–H21", "length_ang": 1.49, "bond_order": 0.2}, {"atoms": "O17–H28", "length_ang": 2.607, "bond_order": 0}, {"atoms": "O18–H21", "length_ang": 1.04, "bond_order": 0.61}]}, {"point": "intermediate 2", "what": "an adduct", "molecules": "Si₂H₄O₅F₃⁻ + HSO₄⁻ + 2 H₃O⁺ + H₂O", "free_energy_at_25_C_kJ_per_mol": {"ωB97M-V": 32.3, "PBE0-D3(BJ)": 30.1, "r²SCAN-D4": 26.0, "LC-ωPBE-D3(BJ)": 29.4, "ωB97M-V in C-PCM": 49.3}, "energy_without_thermal_terms_by_ωB97M-V_kJ_per_mol": -45.1, "centre": "Si6", "centre's_charge": 2.01, "centre's_neighbours": [{"atoms": "Si6–O5", "group": "O(Si), which leaves", "length_ang": 1.65, "bond_order": 0.67, "charge": -1.02, "hydrogen_bonds_accepted": 0}, {"atoms": "Si6–F7", "group": "F", "length_ang": 1.633, "bond_order": 0.6, "charge": -0.6, "hydrogen_bonds_accepted": 0, "angle_from_the_leaving_atom": 118}, {"atoms": "Si6–F8", "group": "F", "length_ang": 1.684, "bond_order": 0.52, "charge": -0.64, "hydrogen_bonds_accepted": 0, "angle_from_the_leaving_atom": 94}, {"atoms": "Si6–F9", "group": "F", "length_ang": 1.739, "bond_order": 0.47, "charge": -0.61, "hydrogen_bonds_accepted": 1, "angle_from_the_leaving_atom": 90}, {"atoms": "Si6–O18", "group": "OH", "length_ang": 1.682, "bond_order": 0.66, "charge": -0.85, "hydrogen_bonds_accepted": 1, "angle_from_the_leaving_atom": 121}]}, {"point": "saddle 2", "what": "Between the two ends of its descents, H26 moves from O16 to O5.", "unstable_mode_per_cm": "456i", "that_mode_mostly_changes": ["O16–H26", "O5–H26"], "free_energy_at_25_C_kJ_per_mol": {"ωB97M-V": 42.7, "PBE0-D3(BJ)": 41.2, "r²SCAN-D4": 32.1, "LC-ωPBE-D3(BJ)": 39.3, "ωB97M-V in C-PCM": 48.0}, "energy_without_thermal_terms_by_ωB97M-V_kJ_per_mol": -19.8, "centre": "Si6", "centre's_charge": 2.04, "centre's_neighbours": [{"atoms": "Si6–O5", "group": "OH(Si), which leaves", "length_ang": 1.849, "bond_order": 0.44, "charge": -0.91, "hydrogen_bonds_accepted": 0}, {"atoms": "Si6–F7", "group": "F", "length_ang": 1.636, "bond_order": 0.58, "charge": -0.58, "hydrogen_bonds_accepted": 0, "angle_from_the_leaving_atom": 86}, {"atoms": "Si6–F8", "group": "F", "length_ang": 1.66, "bond_order": 0.56, "charge": -0.62, "hydrogen_bonds_accepted": 0, "angle_from_the_leaving_atom": 177}, {"atoms": "Si6–F9", "group": "F", "length_ang": 1.622, "bond_order": 0.61, "charge": -0.59, "hydrogen_bonds_accepted": 0, "angle_from_the_leaving_atom": 87}, {"atoms": "Si6–O10", "group": "OH", "length_ang": 1.649, "bond_order": 0.71, "charge": -0.85, "hydrogen_bonds_accepted": 1, "angle_from_the_leaving_atom": 91}], "other_changing_bonds": [{"atoms": "O5–H26", "length_ang": 1.176, "bond_order": 0.44}, {"atoms": "O16–H26", "length_ang": 1.248, "bond_order": 0.38}]}, {"point": "intermediate 3", "what": "an adduct", "molecules": "Si₂H₅O₅F₃ + HSO₄⁻ + H₃O⁺ + 2 H₂O", "free_energy_at_25_C_kJ_per_mol": {"ωB97M-V": 36.2, "PBE0-D3(BJ)": 35.6, "r²SCAN-D4": 27.2, "LC-ωPBE-D3(BJ)": 33.4, "ωB97M-V in C-PCM": 40.7}, "energy_without_thermal_terms_by_ωB97M-V_kJ_per_mol": -25.2, "centre": "Si6", "centre's_charge": 2.04, "centre's_neighbours": [{"atoms": "Si6–O5", "group": "OH(Si), which leaves", "length_ang": 1.879, "bond_order": 0.41, "charge": -0.89, "hydrogen_bonds_accepted": 0}, {"atoms": "Si6–F7", "group": "F", "length_ang": 1.618, "bond_order": 0.61, "charge": -0.59, "hydrogen_bonds_accepted": 0, "angle_from_the_leaving_atom": 87}, {"atoms": "Si6–F8", "group": "F", "length_ang": 1.627, "bond_order": 0.6, "charge": -0.58, "hydrogen_bonds_accepted": 0, "angle_from_the_leaving_atom": 86}, {"atoms": "Si6–F9", "group": "F", "length_ang": 1.657, "bond_order": 0.56, "charge": -0.62, "hydrogen_bonds_accepted": 0, "angle_from_the_leaving_atom": 178}, {"atoms": "Si6–O17", "group": "OH", "length_ang": 1.651, "bond_order": 0.71, "charge": -0.86, "hydrogen_bonds_accepted": 1, "angle_from_the_leaving_atom": 90}]}, {"point": "saddle 3", "what": "Between the two ends of its descents, Si6–O5 breaks.", "unstable_mode_per_cm": "30i", "that_mode_mostly_changes": ["O5–Si6"], "free_energy_at_25_C_kJ_per_mol": {"ωB97M-V": 43.2, "PBE0-D3(BJ)": 43.5, "r²SCAN-D4": 39.5, "LC-ωPBE-D3(BJ)": 46.7, "ωB97M-V in C-PCM": 48.5}, "energy_without_thermal_terms_by_ωB97M-V_kJ_per_mol": -21.5, "centre": "Si6", "centre's_charge": 2.12, "centre's_neighbours": [{"atoms": "Si6–O5", "group": "OH(Si), which leaves", "length_ang": 2.758, "bond_order": 0.07, "charge": -0.9, "hydrogen_bonds_accepted": 0}, {"atoms": "Si6–F7", "group": "F", "length_ang": 1.584, "bond_order": 0.66, "charge": -0.56, "hydrogen_bonds_accepted": 0, "angle_from_the_leaving_atom": 79}, {"atoms": "Si6–F8", "group": "F", "length_ang": 1.596, "bond_order": 0.63, "charge": -0.56, "hydrogen_bonds_accepted": 1, "angle_from_the_leaving_atom": 75}, {"atoms": "Si6–F9", "group": "F", "length_ang": 1.59, "bond_order": 0.65, "charge": -0.57, "hydrogen_bonds_accepted": 0, "angle_from_the_leaving_atom": 176}, {"atoms": "Si6–O16", "group": "OH", "length_ang": 1.599, "bond_order": 0.82, "charge": -0.9, "hydrogen_bonds_accepted": 0, "angle_from_the_leaving_atom": 72}]}, {"point": "the products' complex", "molecules": "SiH₄O₄ + SiHOF₃ + HSO₄⁻ + H₃O⁺ + 2 H₂O", "free_energy_at_25_C_kJ_per_mol": {"ωB97M-V": 35.3, "PBE0-D3(BJ)": 32.8, "r²SCAN-D4": 30.1, "LC-ωPBE-D3(BJ)": 37.6, "ωB97M-V in C-PCM": 38.0}, "energy_without_thermal_terms_by_ωB97M-V_kJ_per_mol": -32.1, "centre": "Si6", "centre's_charge": 2.13, "centre's_neighbours": [{"atoms": "Si6–O5", "group": "OH(Si), which leaves", "length_ang": 4.015, "bond_order": 0, "charge": -0.93, "hydrogen_bonds_accepted": 0}, {"atoms": "Si6–F7", "group": "F", "length_ang": 1.584, "bond_order": 0.66, "charge": -0.57, "hydrogen_bonds_accepted": 0}, {"atoms": "Si6–F8", "group": "F", "length_ang": 1.582, "bond_order": 0.66, "charge": -0.56, "hydrogen_bonds_accepted": 0}, {"atoms": "Si6–F9", "group": "F", "length_ang": 1.591, "bond_order": 0.65, "charge": -0.57, "hydrogen_bonds_accepted": 0}, {"atoms": "Si6–O16", "group": "OH", "length_ang": 1.592, "bond_order": 0.81, "charge": -0.9, "hydrogen_bonds_accepted": 1}]}], "barrier": {"at_25_C_kJ_per_mol": {"ωB97M-V": 46.3, "PBE0-D3(BJ)": 51.4, "r²SCAN-D4": 44.7, "LC-ωPBE-D3(BJ)": 47.1, "ωB97M-V in C-PCM": 64.0}, "range_over_the_methods_kJ_per_mol": 19.3, "that_range_as_percent_of_ωB97M-V's_barrier": 42, "by_ωB97M-V_it_runs": "from the separate reactants to saddle 1", "its_parts_by_ωB97M-V_kJ_per_mol": {"energy_in_a_vacuum": 1.6, "the_continuum": -24.0, "zero_point_energy": 9.8, "thermal_enthalpy": -1.6, "minus_T_times_entropy": 60.6}, "the_same_rise_by_the_structures'_B3LYP-D4_kJ_per_mol": 41.3}, "rates": [{"celsius": 25, "barrier_by_ωB97M-V_kJ_per_mol": 46.3, "log10_of_the_rate_per_second_with_1_mol_per_L_of_etchant_with_its_parts_together": {"ωB97M-V": 4.7, "PBE0-D3(BJ)": 3.8, "r²SCAN-D4": 5.0, "LC-ωPBE-D3(BJ)": 4.5, "ωB97M-V in C-PCM": 1.6}}, {"celsius": 80, "barrier_by_ωB97M-V_kJ_per_mol": 57.8, "log10_of_the_rate_per_second_with_1_mol_per_L_of_etchant_with_its_parts_together": {"ωB97M-V": 4.3, "PBE0-D3(BJ)": 3.6, "r²SCAN-D4": 4.6, "LC-ωPBE-D3(BJ)": 4.2, "ωB97M-V in C-PCM": 1.7}}, {"celsius": 160, "barrier_by_ωB97M-V_kJ_per_mol": 74.4, "log10_of_the_rate_per_second_with_1_mol_per_L_of_etchant_with_its_parts_together": {"ωB97M-V": 4.0, "PBE0-D3(BJ)": 3.4, "r²SCAN-D4": 4.2, "LC-ωPBE-D3(BJ)": 3.9, "ωB97M-V in C-PCM": 1.9}}], "another_path": {"mechanism": "associative: the centre takes a new group, and the bond breaks afterwards", "points": ["the reactants' complex", "held point 1", "intermediate 1", {"point": "saddle 4", "what": "Between the two ends of its descents, Si6–O17 forms.", "unstable_mode_per_cm": "79i", "that_mode_mostly_changes": ["Si6–O17"], "free_energy_at_25_C_kJ_per_mol": {"ωB97M-V": 58.8, "PBE0-D3(BJ)": 63.7, "r²SCAN-D4": 58.5, "LC-ωPBE-D3(BJ)": 61.3, "ωB97M-V in C-PCM": 61.2}, "energy_without_thermal_terms_by_ωB97M-V_kJ_per_mol": -16.6, "centre": "Si6", "centre's_charge": 2.04, "centre's_neighbours": [{"atoms": "Si6–O5", "group": "O(Si), which leaves", "length_ang": 1.625, "bond_order": 0.69, "charge": -1.02, "hydrogen_bonds_accepted": 0}, {"atoms": "Si6–F7", "group": "F", "length_ang": 1.651, "bond_order": 0.57, "charge": -0.61, "hydrogen_bonds_accepted": 0, "angle_from_the_leaving_atom": 95}, {"atoms": "Si6–F8", "group": "F", "length_ang": 1.64, "bond_order": 0.57, "charge": -0.57, "hydrogen_bonds_accepted": 1, "angle_from_the_leaving_atom": 109}, {"atoms": "Si6–F9", "group": "F", "length_ang": 1.624, "bond_order": 0.61, "charge": -0.59, "hydrogen_bonds_accepted": 0, "angle_from_the_leaving_atom": 143}, {"atoms": "Si6–O17", "group": "OH₂", "length_ang": 3.013, "bond_order": 0.05, "charge": -0.8, "hydrogen_bonds_accepted": 0, "angle_from_the_leaving_atom": 74}, {"atoms": "Si6–O18", "group": "OH₂", "length_ang": 1.881, "bond_order": 0.41, "charge": -0.69, "hydrogen_bonds_accepted": 0, "angle_from_the_leaving_atom": 86}]}, {"point": "intermediate 4", "what": "an adduct", "molecules": "Si₂H₇O₆F₃ + HSO₄⁻ + H₃O⁺ + H₂O", "free_energy_at_25_C_kJ_per_mol": {"ωB97M-V": 30.9, "PBE0-D3(BJ)": 39.8, "r²SCAN-D4": 31.5, "LC-ωPBE-D3(BJ)": 32.7, "ωB97M-V in C-PCM": 33.3}, "energy_without_thermal_terms_by_ωB97M-V_kJ_per_mol": -55.3, "centre": "Si6", "centre's_charge": 1.98, "centre's_neighbours": [{"atoms": "Si6–O5", "group": "O(Si), which leaves", "length_ang": 1.687, "bond_order": 0.6, "charge": -1.04, "hydrogen_bonds_accepted": 0}, {"atoms": "Si6–F7", "group": "F", "length_ang": 1.664, "bond_order": 0.55, "charge": -0.63, "hydrogen_bonds_accepted": 0, "angle_from_the_leaving_atom": 96}, {"atoms": "Si6–F8", "group": "F", "length_ang": 1.698, "bond_order": 0.5, "charge": -0.58, "hydrogen_bonds_accepted": 1, "angle_from_the_leaving_atom": 94}, {"atoms": "Si6–F9", "group": "F", "length_ang": 1.666, "bond_order": 0.54, "charge": -0.63, "hydrogen_bonds_accepted": 0, "angle_from_the_leaving_atom": 169}, {"atoms": "Si6–O17", "group": "OH₂", "length_ang": 1.922, "bond_order": 0.38, "charge": -0.68, "hydrogen_bonds_accepted": 0, "angle_from_the_leaving_atom": 89}, {"atoms": "Si6–O18", "group": "OH₂", "length_ang": 1.887, "bond_order": 0.4, "charge": -0.68, "hydrogen_bonds_accepted": 0, "angle_from_the_leaving_atom": 86}]}, {"point": "saddle 5", "what": "Between the two ends of its descents, Si6–O17 breaks and H30 moves from O18 to O16.", "unstable_mode_per_cm": "53i", "that_mode_mostly_changes": ["Si6–O17"], "free_energy_at_25_C_kJ_per_mol": {"ωB97M-V": 49.5, "PBE0-D3(BJ)": 54.4, "r²SCAN-D4": 43.0, "LC-ωPBE-D3(BJ)": 50.5, "ωB97M-V in C-PCM": 58.2}, "energy_without_thermal_terms_by_ωB97M-V_kJ_per_mol": -23.1, "centre": "Si6", "centre's_charge": 2.02, "centre's_neighbours": [{"atoms": "Si6–O5", "group": "O(Si), which leaves", "length_ang": 1.655, "bond_order": 0.67, "charge": -1.01, "hydrogen_bonds_accepted": 0}, {"atoms": "Si6–F7", "group": "F", "length_ang": 1.685, "bond_order": 0.51, "charge": -0.59, "hydrogen_bonds_accepted": 1, "angle_from_the_leaving_atom": 92}, {"atoms": "Si6–F8", "group": "F", "length_ang": 1.657, "bond_order": 0.55, "charge": -0.62, "hydrogen_bonds_accepted": 0, "angle_from_the_leaving_atom": 92}, {"atoms": "Si6–F9", "group": "F", "length_ang": 1.622, "bond_order": 0.6, "charge": -0.6, "hydrogen_bonds_accepted": 0, "angle_from_the_leaving_atom": 107}, {"atoms": "Si6–O17", "group": "OH₂", "length_ang": 2.782, "bond_order": 0.07, "charge": -0.67, "hydrogen_bonds_accepted": 1, "angle_from_the_leaving_atom": 79}, {"atoms": "Si6–O18", "group": "OH₂", "length_ang": 1.787, "bond_order": 0.51, "charge": -0.7, "hydrogen_bonds_accepted": 0, "angle_from_the_leaving_atom": 152}], "other_changing_bonds": [{"atoms": "O16–H30", "length_ang": 1.407, "bond_order": 0.26}, {"atoms": "O18–H30", "length_ang": 1.071, "bond_order": 0.57}]}, "intermediate 2", "saddle 2", "intermediate 3", "saddle 3", "the products' complex"], "barrier_at_25_C_kJ_per_mol": {"ωB97M-V": 58.8, "PBE0-D3(BJ)": 63.7, "r²SCAN-D4": 58.5, "LC-ωPBE-D3(BJ)": 61.3, "ωB97M-V in C-PCM": 61.2}}, "net_reaction": {"about": "That bond's reaction with the neutral reagent, between separate molecules in the continuum with no explicit water, each at 1 mol/L but for water, which is pure. Against eight measured equilibria, ωB97M-V's net reactions are 28 kJ/mol (109%) too favourable for the four in which HF replaces a borate's OH, and 6 (47%) off on average for the rest.", "smiles": "O + O[Si](O)(O)O[Si](F)(F)F >> O[Si](F)(F)F + O[Si](O)(O)O", "free_energy_at_25_C_kJ_per_mol": {"ωB97M-V": -0.7, "PBE0-D3(BJ)": -0.2, "r²SCAN-D4": -0.9, "LC-ωPBE-D3(BJ)": 1.0, "CCSD(T)": 1.4, "ωB97M-V in C-PCM": 0.6}, "energy_without_thermal_terms_by_ωB97M-V_kJ_per_mol": 16.5}, "other_saddles_or_held_points": {"about": "These are the structures' own B3LYP-D4 energies, with no thermal terms, above the reactants' complex. None is on the paths above.", "list": [{"between": ["intermediate 1", "an adduct"], "is_a_saddle": true, "energy_kJ_per_mol": 39.0, "changing_bonds_ang": ["Si–O 2.82"]}, {"between": ["intermediate 4", "an adduct"], "is_a_saddle": true, "energy_kJ_per_mol": 48.5, "changing_bonds_ang": ["O–H 1.09", "O–H 1.36", "O–H 1.22", "O–H 1.19"]}, {"between": ["an adduct", "an adduct"], "is_a_saddle": true, "energy_kJ_per_mol": 55.3, "changing_bonds_ang": ["O–H 1.27", "O–H 1.15", "O–H 1.08", "O–H 1.40"]}, {"between": ["the products' complex", "intermediate 2"], "is_a_saddle": true, "energy_kJ_per_mol": 58.7, "changing_bonds_ang": ["O–Si 1.91", "O–H 1.18", "O–H 1.24"]}, {"between": ["the products' complex", "an adduct"], "is_a_saddle": true, "energy_kJ_per_mol": 59.3, "changing_bonds_ang": ["O–Si 3.00"]}]}, "starts_in_the_search": 9218, "doubts": ["Some of these results are doubtful; see the notes after them."], "series": ["Si–OSi(OH)₃, with OH or F on the centre, in which what changes is the number of F groups on the centre", "SiF–OSi(OH)₃, with F or OSi(OH)₃ on the centre, in which what changes is the number of OSi(OH)₃ groups on the centre", "SiF₃ bound to another Si through O, in which what changes is the group that leaves", "SiF₃ bound to a glass's dopant through O, in which what changes is the group that leaves", "MF₃–OM(OH)₃, in which what changes is the element M", "MF₃–OSi(OH)₃, in which what changes is the element M", "SiF₃–OSi(OH)₃ with each etchant"], "structures_ang": {"the separate cluster": ["O -0.281 1.280 1.276", "Si -0.908 -0.029 0.536", "O -2.305 0.234 -0.246", "O -1.263 -1.268 1.523", "O 0.275 -0.456 -0.522", "Si 1.671 -0.263 -1.237", "F 1.926 1.240 -1.670", "F 1.758 -1.148 -2.545", "F 2.882 -0.685 -0.307", "H -0.795 1.749 1.951", "H -2.367 0.950 -0.896", "H -0.592 -1.604 2.136"], "the reactants' complex": ["O -1.831 -1.334 -1.452", "Si -0.282 -1.057 -1.809", "O 0.008 -1.447 -3.362", "O 0.083 0.497 -1.446", "O 0.742 -2.014 -0.968", "Si 1.615 -2.844 0.043", "F 0.776 -3.801 0.986", "F 2.604 -1.976 0.925", "F 2.567 -3.820 -0.780", "O 1.267 1.088 1.631", "O -2.551 2.057 1.051", "S -1.665 3.034 0.417", "O -1.466 2.578 -1.092", "O -2.243 4.357 0.307", "O -0.326 3.039 1.031", "O 2.609 0.998 -0.636", "O 0.068 -1.110 1.863", "O -2.450 -0.641 1.037", "H -2.152 -1.096 -0.539", "H -0.486 -0.998 -4.065", "H 1.027 0.730 -1.254", "H 0.759 0.178 1.737", "H 0.591 1.812 1.422", "H 0.116 -1.457 2.768", "H -0.893 1.752 -1.181", "H 3.058 1.821 -0.888", "H 3.257 0.288 -0.776", "H -3.233 -1.002 1.480", "H -0.897 -1.001 1.659", "H -2.535 0.344 1.068", "H 1.862 1.024 0.822"], "held point 1": ["O 3.033 -1.872 1.280", "Si 1.884 -1.258 0.307", "O 0.363 -1.407 0.899", "O 1.951 -1.959 -1.146", "O 2.247 0.335 0.241", "Si 2.395 1.895 0.374", "F 3.552 2.465 -0.543", "F 2.766 2.308 1.861", "F 1.066 2.679 0.024", "O -1.786 1.504 0.614", "O -0.313 -1.722 -2.614", "S -1.379 -0.924 -2.009", "O -0.875 0.407 -1.611", "O -2.607 -0.891 -2.764", "O -1.780 -1.645 -0.641", "O -0.424 0.516 2.620", "O 1.538 1.289 -2.827", "O -3.771 -0.058 0.855", "H 3.054 -2.826 1.453", "H 0.087 -0.769 1.609", "H 1.173 -1.892 -1.752", "H -1.197 1.212 1.383", "H 0.704 0.983 -2.417", "H 2.111 0.508 -2.809", "H -1.378 1.151 -0.237", "H -1.045 0.234 3.312", "H 0.260 1.032 3.077", "H -4.579 0.182 0.371", "H -0.997 -1.628 -0.007", "H -3.389 -0.812 0.365", "H -2.665 0.963 0.731"], "intermediate 1": ["O 2.934 -2.041 1.383", "Si 1.891 -1.319 0.361", "O 0.326 -1.394 0.869", "O 1.973 -2.049 -1.085", "O 2.345 0.235 0.345", "Si 2.362 1.790 -0.101", "F 3.597 2.288 -1.018", "F 3.049 2.380 1.283", "F 1.026 2.679 0.101", "O -1.925 1.482 0.622", "O -0.205 -1.560 -2.678", "S -1.340 -0.861 -2.084", "O -0.935 0.500 -1.642", "O -2.548 -0.873 -2.868", "O -1.725 -1.631 -0.747", "O -0.376 0.625 2.534", "O 1.540 1.382 -1.809", "O -3.792 -0.224 0.830", "H 2.877 -3.001 1.509", "H 0.053 -0.724 1.548", "H 1.247 -1.901 -1.734", "H -1.290 1.228 1.371", "H 0.596 1.045 -1.800", "H 2.044 0.831 -2.431", "H -1.504 1.186 -0.240", "H -0.875 0.410 3.340", "H 0.365 1.183 2.823", "H -4.620 -0.004 0.374", "H -0.956 -1.600 -0.088", "H -3.378 -0.929 0.294", "H -2.754 0.867 0.737"], "saddle 1": ["O -1.619 -2.289 -0.776", "Si -1.413 -2.311 0.874", "O -2.243 -3.517 1.580", "O 0.138 -2.602 1.251", "O -1.963 -0.869 1.364", "Si -1.758 0.749 1.389", "F -1.357 1.454 2.794", "F -0.114 0.670 0.968", "F -3.366 1.092 1.628", "O 0.208 -0.978 -2.130", "O 2.066 -1.401 -0.386", "S 2.932 -0.299 0.105", "O 4.293 -0.713 0.341", "O 2.771 0.893 -0.719", "O 2.383 0.056 1.559", "O -0.118 1.618 -1.897", "O 1.876 3.397 0.262", "O -1.899 1.660 -0.104", "H -1.706 -3.140 -1.236", "H -3.205 -3.444 1.672", "H -1.167 1.699 -0.842", "H -0.570 -1.444 -1.681", "H 1.001 -1.123 -1.507", "H 0.025 0.015 -2.127", "H 0.851 -2.205 0.705", "H 2.297 2.562 -0.022", "H -0.306 2.158 -2.684", "H 0.749 1.913 -1.561", "H 2.543 4.078 0.088", "H -2.759 2.001 -0.409", "H 1.432 0.322 1.501"], "intermediate 2": ["O -1.382 -2.274 -1.498", "Si -1.511 -2.308 0.156", "O -2.718 -3.338 0.516", "O -0.134 -2.849 0.840", "O -1.830 -0.766 0.503", "Si -1.653 0.470 1.583", "F -2.972 0.931 2.428", "F -1.189 -0.548 2.841", "F -2.120 1.609 0.355", "O 0.419 -0.479 -2.189", "O 1.773 -1.025 -0.036", "S 2.751 -0.230 0.737", "O 3.941 -0.964 1.090", "O 3.033 1.042 0.053", "O 2.061 0.110 2.107", "O -0.582 1.867 -1.771", "O 1.481 2.915 -0.710", "O -0.190 1.284 1.747", "H -1.263 -3.112 -1.974", "H -2.847 -3.630 1.431", "H -1.262 1.801 -1.054", "H -0.310 -1.167 -2.053", "H 1.051 -0.604 -1.408", "H -0.007 0.443 -2.081", "H 0.662 -2.299 0.669", "H 1.978 3.466 -1.342", "H -0.991 2.335 -2.519", "H 0.645 2.534 -1.185", "H 2.084 2.138 -0.410", "H -0.077 2.068 1.188", "H 1.160 0.582 1.983"], "saddle 2": ["O -0.241 -2.850 -1.843", "Si 0.195 -2.574 -0.309", "O 1.643 -1.790 -0.358", "O 0.247 -4.021 0.414", "O -0.922 -1.552 0.385", "Si -0.877 -0.753 2.052", "F 0.261 -1.867 2.429", "F -0.826 -0.126 3.588", "F -2.444 -1.145 2.198", "O -0.449 0.691 1.381", "O 1.941 0.092 -2.245", "S 0.550 0.833 -2.438", "O -0.430 -0.204 -2.796", "O 0.804 1.797 -3.481", "O 0.211 1.436 -1.139", "O -2.556 -0.700 -1.185", "O 0.301 2.937 2.281", "O 1.047 3.755 0.050", "H -0.310 -2.065 -2.424", "H 2.137 -1.586 0.452", "H 0.351 -4.077 1.376", "H -0.024 1.991 2.027", "H -0.276 0.784 0.414", "H 1.892 -0.597 -1.519", "H -1.967 -0.345 -1.897", "H -1.758 -1.143 -0.333", "H -3.053 0.056 -0.828", "H 0.674 3.346 1.370", "H 1.044 2.842 2.904", "H 0.830 2.964 -0.501", "H 2.008 3.873 -0.024"], "intermediate 3": ["O 0.567 -2.180 0.119", "Si -0.176 -1.743 1.492", "O 0.966 -1.172 2.520", "O -0.924 -2.998 2.184", "O -1.224 -0.477 1.197", "Si -2.425 -0.259 -0.231", "F -3.382 0.519 0.815", "F -2.503 -1.884 -0.262", "F -3.520 -0.120 -1.466", "O -0.781 0.755 -3.568", "O 1.409 0.441 -0.475", "S 2.321 1.244 0.375", "O 2.975 0.214 1.392", "O 1.575 2.220 1.166", "O 3.444 1.787 -0.350", "O 1.629 0.277 -3.220", "O -1.271 0.571 -1.071", "O -0.807 1.650 2.318", "H 1.025 -1.456 -0.354", "H 0.741 -0.901 3.425", "H -1.726 -3.371 1.787", "H -1.205 0.044 -4.083", "H 0.269 0.551 -3.502", "H -0.717 1.566 3.281", "H 2.274 -0.292 1.895", "H 1.685 0.332 -2.236", "H 2.212 0.977 -3.557", "H -0.351 0.626 -0.722", "H -1.112 0.684 -2.599", "H -1.047 0.467 1.755", "H 0.080 1.929 1.976"], "saddle 3": ["O 0.833 1.764 -0.187", "Si 0.569 1.065 1.281", "O 0.536 2.176 2.477", "O 1.739 -0.014 1.620", "O -0.923 0.403 1.264", "Si -1.936 -1.786 2.601", "F -0.469 -1.710 3.192", "F -1.829 -2.259 1.080", "F -2.622 -3.021 3.331", "O 2.172 -1.549 -0.622", "O -0.995 2.431 -1.940", "S -1.879 1.138 -2.187", "O -2.463 0.769 -0.893", "O -0.952 0.090 -2.661", "O -2.842 1.547 -3.182", "O -2.887 -0.534 2.895", "O 2.744 0.800 -1.818", "O -0.239 -1.918 -1.256", "H 1.582 1.446 -0.760", "H 1.356 2.636 2.711", "H 1.961 -0.681 0.931", "H 2.521 -0.797 -1.168", "H 0.765 -1.797 -0.997", "H -0.282 2.240 -1.249", "H -1.489 0.518 0.458", "H 2.776 -2.299 -0.741", "H -2.566 0.316 2.539", "H 3.633 1.182 -1.743", "H 2.497 0.900 -2.752", "H -0.544 -1.096 -1.792", "H -0.768 -1.960 -0.433"], "the products' complex": ["O 0.622 1.862 -0.279", "Si 0.301 1.547 1.307", "O 1.123 2.532 2.322", "O 0.718 0.025 1.696", "O -1.289 1.835 1.515", "Si -1.546 -2.105 2.242", "F -0.132 -2.733 2.585", "F -1.798 -0.845 3.164", "F -2.599 -3.198 2.720", "O 2.203 -1.254 -0.225", "O -1.358 2.049 -1.932", "S -2.120 0.669 -1.965", "O -2.416 0.331 -0.554", "O -1.204 -0.313 -2.560", "O -3.299 0.922 -2.757", "O -1.694 -1.847 0.678", "O 2.894 1.043 -1.468", "O 0.096 -2.165 -1.284", "H 1.483 1.606 -0.705", "H 0.933 3.482 2.301", "H 1.287 -0.491 1.080", "H 2.595 -0.495 -0.728", "H 0.994 -1.810 -0.901", "H -0.542 2.003 -1.325", "H -1.886 1.382 0.884", "H 2.918 -1.887 -0.054", "H -2.014 -1.003 0.231", "H 3.717 1.497 -1.221", "H 2.866 1.064 -2.439", "H -0.341 -1.425 -1.823", "H -0.511 -2.277 -0.503"], "saddle 4": ["O -2.134 1.552 0.348", "Si -1.024 1.441 -0.866", "O -0.908 2.842 -1.703", "O -1.514 0.224 -1.819", "O 0.428 1.160 -0.243", "Si 2.006 1.125 0.147", "F 2.033 2.655 0.768", "F 2.176 0.364 1.589", "F 3.502 1.300 -0.460", "O 0.333 -1.312 2.615", "O -2.032 -2.769 0.179", "S -0.562 -3.135 -0.280", "O -0.091 -1.991 -1.088", "O -0.708 -4.355 -1.030", "O 0.251 -3.274 0.938", "O -2.038 -0.708 1.874", "O 1.837 2.634 -2.456", "O 2.055 -0.514 -0.775", "H -2.120 2.334 0.923", "H -1.654 3.164 -2.232", "H -1.099 -0.655 -1.663", "H -0.602 -0.929 2.430", "H 1.009 -0.653 2.326", "H -2.063 -1.973 0.797", "H 0.400 -2.109 1.982", "H -2.745 -0.763 2.537", "H -2.159 0.152 1.395", "H 0.918 2.941 -2.339", "H 2.382 3.410 -2.260", "H 2.870 -1.042 -0.806", "H 1.255 -1.118 -0.829"], "intermediate 4": ["O -2.293 1.663 0.362", "Si -1.119 1.396 -0.763", "O -0.818 2.742 -1.666", "O -1.686 0.179 -1.678", "O 0.279 1.050 -0.064", "Si 1.953 1.250 -0.060", "F 1.940 2.727 0.706", "F 2.159 0.394 1.392", "F 3.597 1.309 -0.329", "O 0.386 -1.121 2.483", "O -1.957 -2.738 0.158", "S -0.488 -3.089 -0.325", "O -0.068 -1.976 -1.199", "O -0.628 -4.346 -1.017", "O 0.355 -3.156 0.877", "O -2.078 -0.657 1.860", "O 1.809 2.139 -1.758", "O 2.032 -0.367 -1.030", "H -2.242 2.461 0.911", "H -1.435 3.045 -2.349", "H -1.179 -0.663 -1.639", "H -0.568 -0.790 2.342", "H 1.024 -0.454 2.093", "H -2.002 -1.934 0.760", "H 0.453 -1.949 1.897", "H -2.740 -0.807 2.554", "H -2.297 0.211 1.442", "H 0.946 2.598 -1.922", "H 2.531 2.749 -1.987", "H 2.866 -0.863 -1.036", "H 1.264 -1.005 -1.014"], "saddle 5": ["O -0.518 0.031 -3.126", "Si -1.534 0.699 -1.989", "O -2.530 1.808 -2.651", "O -2.449 -0.465 -1.318", "O -0.524 1.473 -1.014", "Si -0.047 1.971 0.491", "F -0.966 0.775 1.242", "F 1.210 2.850 -0.138", "F -1.007 3.215 0.897", "O 1.889 -0.550 -2.435", "O -1.647 -1.725 1.894", "S -0.608 -2.647 1.100", "O -0.880 -2.456 -0.323", "O -0.879 -3.974 1.598", "O 0.731 -2.140 1.460", "O 1.105 -0.189 3.383", "O 1.748 -0.095 -0.002", "O 0.967 1.830 1.955", "H -0.889 -0.549 -3.809", "H -3.293 1.514 -3.171", "H -1.969 -1.243 -0.949", "H 2.523 0.059 -2.856", "H 0.956 -0.319 -2.781", "H -1.486 -0.774 1.679", "H 1.880 -0.360 -1.382", "H 0.961 -0.971 2.799", "H 0.394 -0.221 4.045", "H 1.422 -0.887 0.496", "H 2.602 0.134 0.398", "H 0.992 0.962 2.582", "H 1.846 2.244 1.923"]}, "notes_on_the_results": {"doubts": ["For saddle 3: the surface is so flat that the vibrations don't confirm it as a saddle."]}, "run_times": ["search by a learned potential (OrbMol-v2) plus a model of solvation (31 atoms): 1,005 s on 32 vCPUs (AMD EPYC).", "convergence of saddles, with the descents to their ends, by B3LYP-D4 in C-PCM water, in PySCF, 13 runs (31 atoms): 405 to 4,594 s each on 16 vCPUs (AMD EPYC, Intel Xeon).", "relaxation of the lowest candidates by B3LYP-D4 in C-PCM water, in PySCF, 7 runs (31 atoms): 69 to 1,751 s each on 16 vCPUs (AMD EPYC, Intel Xeon).", "vibrations by B3LYP-D4 in C-PCM water, in PySCF, 12 runs (31 atoms): 1,004 to 3,449 s each on 32 vCPUs (AMD EPYC, Intel Xeon).", "def2-TZVPD single points in PySCF, in four functionals in SMD water, and in ωB97M-V also in C-PCM and a vacuum, 15 runs (31 atoms): 903 to 1,717 s each on 8 vCPUs (AMD EPYC, Intel Xeon).", "search by a learned potential (OrbMol-v2) plus a model of solvation, 2 runs (12 to 19 atoms): 83 to 861 s each on 16 vCPUs (AMD EPYC, Intel Xeon).", "relaxation of the lowest candidates by B3LYP-D4 in C-PCM water, in PySCF, 4 runs (3 to 12 atoms): 16 to 435 s each on 4 vCPUs (AMD EPYC).", "vibrations by B3LYP-D4 in C-PCM water, in PySCF, 2 runs (12 to 19 atoms): 113 to 285 s each on 16 vCPUs (AMD EPYC).", "relaxation of the lowest candidates by B3LYP-D4 in C-PCM water, in PySCF (19 atoms): 231 s on 8 vCPUs (AMD EPYC).", "search by a learned potential (OrbMol-v2) plus a model of solvation, 3 runs (3 to 9 atoms): 10 to 208 s each on 4 vCPUs (AMD EPYC).", "vibrations by B3LYP-D4 in C-PCM water, in PySCF, 3 runs (3 to 9 atoms): 7 to 62 s each on 4 vCPUs (AMD EPYC).", "def2-TZVPD single points in PySCF, in four functionals in SMD water, and in ωB97M-V also in C-PCM and a vacuum, 5 runs (3 to 19 atoms): 18 to 340 s each on 4 vCPUs (AMD EPYC, Intel Xeon)."]}